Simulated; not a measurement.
{"formula": "Ag3AsS4", "space_group": "Pmn2_1", "property": "point defect", "of": {"defect": "N on S's site", "site": ["S", "2a", 0, 0.1029, 0.6101]}, "method": {"name": "r²SCAN supercell at one k-point, searched from several starting structures in PBEsol, corrected for its size, and set against HSE06's band edges", "program": "VASP 6.6.1, with our DFT code for the band edges and the permittivity, and pydefect 0.10.1 for the correction", "known_error": "Twenty-four acceptors' levels were 0.26 eV from measured ones on average, and mostly too deep; formation energies were 0.5 eV off for Schottky and Frenkel pairs, nearly all in halides, and a like calculation of neutral oxygen vacancies was 0.8 eV off."}, "notes": ["N₂ is taken as no richer than at 1000 K and 1 bar, and all else is at 0 K.", "The remaining notes are on the crystal's structure and ground state.", "r²SCAN puts Cu's and Ag's filled d levels too high, so such a compound's gap is typically 0.6 to 1.1 eV too narrow, and can close."], "caution": "Some of these results are doubtful; see the notes after them.", "structure": {"cell": {"a": 7.817, "b": 6.987, "c": 6.615}, "sites": [["Ag", "2a", 0, 0.1495, 0], ["Ag", "4b", 0.2327, 0.3096, 0.46], ["As", "2a", 0, 0.8143, 0.4792], ["S", "2a", 0, 0.1029, 0.6101], ["S", "2a", 0, 0.8132, 0.1485], ["S", "4b", 0.2294, 0.6592, 0.5839]], "relaxed_in": "r²SCAN", "starting_structure": "a measured one from the Crystallography Open Database"}, "values": {"host_band_gap_eV": 1.56, "stable_charges": [0, -1], "transition_levels": [{"charges": "0/-1", "above_valence_band_eV": 0.68, "below_conduction_band_eV": 0.89}], "formation_energy_with_fermi_level_at_valence_band_top_eV": {"+2": 3.76, "+1": 3.82, "0": 3.56, "-1": 4.23}, "formation_energy_with_fermi_level_in_mid_gap_eV": 3.45, "growth_for_these_energies": {"favours_the_defect": "most", "chemical_potentials_from_elements_at_0_K_eV": {"N": -1.03, "S": -0.02}, "in_equilibrium_with": ["N₂ gas at 1000 K and 1 bar", "solid Ag₃AsS₃ from the Materials Project"]}, "unpaired_electrons": {"0": 1, "-1": 0}}, "ground_state": {"method": "r²SCAN", "program": "our DFT code", "energy_above_hull_meV_per_atom": 0, "magnetic_order": "none"}, "notes_on_the_results": {"notes": ["Charges from +3 to −1 were calculated, in a supercell of 48 atoms whose images lie 9.6 Å apart. There, at one mean-value k-point, away from Γ, VASP relaxed 16 defect structures with PBEsol, and then, with r²SCAN, the best at each charge that the defect held. A relaxation stops, often at its first step in the second functional, once it is predicted to gain under 4 meV more in the first or 8 meV in the second, and that gain is counted. One that runs out of steps may have up to 50 meV left. The size correction (after Kumagai and Oba) uses a static permittivity of 9.7 to 10.3 by axis. Of three sites it is on the one that is lowest at a charge of −1, by 0.04 and 0.11 eV in PBEsol. Its other charges were started only there, and on another site its levels may differ.", "Aligned by the mean electrostatic potential, HSE06's valence-band top lies 0.47 eV below r²SCAN's, and its conduction-band bottom 0.25 eV above r²SCAN's, whose gap is 0.85 eV with the supercell's settings. Unless it is said below, a deep level stays put while those edges move, so its depth changes by that edge's shift.", "No positive state was found to be stable in the gap (though the crossing (+2/0) lies only 0.10 eV inside the valence band).", "At a charge of −1, it has 1 As at 1.73 Å and 3 Ag at 2.23 Å, where S had 1 As at 2.19 Å and 3 Ag at 2.53 to 2.60 Å. At a charge of 0, with one unpaired electron and 59% of the atoms' spin on one N and two Ag, it has 1 As at 1.77 Å and 3 Ag at 2.16 to 2.31 Å, where S had 1 As at 2.19 Å and 3 Ag at 2.53 to 2.60 Å.", "At a charge of +1 it or the atoms near it can rearrange, but the best such structure that was found misses being stable by 0.26 eV where it comes nearest: it has 1 As at 1.83 Å, 1 S at 1.86 Å and 2 Ag at 2.26 to 2.36 Å, where S had 1 As at 2.19 Å and 3 Ag at 2.53 to 2.60 Å, and lies 0.9 Å off the site, and one S atom has moved 1.0 Å towards the defect's site.", "The following capture's numbers are only for information, and aren't settled, since its level may in truth be shallow. At a charge of 0 the defect can capture an electron from the conduction-band bottom, which frees 0.89 eV. The atoms then move, by 7.4 amu^½ Å in mass-weighted distance, and give 0.24 eV to phonons, so the emission peaks at 0.64 eV. Of that relaxation, 0.07 eV is the correction for the cell's size, mostly for the ions' polarisation beyond it. The motion and its forces are only those within the cell. By the forces that set off that motion, the phonons' mean energy is 40 meV, and so the Huang–Rhys factor is 6.1. That makes the band 0.23 eV wide at half its height in the cold, and 0.29 eV at 300 K. The two states' parabolas cross 0.42 eV up, which is the classical barrier to capture without light. Any error in HSE06's gap passes into these energies.", "These further numbers aren't settled. At a charge of 0 the search for a trapped hole found one that is bound by 0.55 eV, but only 22% of it lies on its leading atom. The distortion that traps the hole costs 0.24 eV, so that its light would peak at 0.78 eV.", "With the Fermi level at the valence-band top, the formation energy is 4.89 eV at a charge of +3. By these runs that charge is never stable, and in a larger cell the defect may not keep it.", "The depth of the level (0/−1) is nearly all the valence-band top's move to HSE06's and the size correction, so it may in truth be shallow. Only the nearest neighbours are listed, so longer bonds may be left out."]}, "run_times": {"this_property": ["Our DFT code, r²SCAN single point (16 atoms, 36 k-points): 10 s on 4 vCPUs (AMD EPYC).", "Our DFT code, HSE06 single point with band energies (16 atoms, 54 k-points, bands at 2 k-points): 3.8 min on 16 vCPUs (AMD EPYC).", "Our DFT code, r²SCAN single point with band energies (16 atoms, 54 k-points, bands at 4 k-points): 17 s on 4 vCPUs (AMD EPYC).", "Our DFT code, r²SCAN DFPT Γ-point phonons, permittivity and Born charges with their ground state (16 atoms, 72 k-points, 294-point k-mesh for the density and further k-points of its own for the field's response): 5.4 min on 16 vCPUs (AMD EPYC).", "pydefect, finite-size charge corrections, 24 runs: 2 to 4 s each on 4 vCPUs (AMD EPYC), summing to 56 s.", "Its runs, timed or not, include those on the perfect crystal, and any on an element, but not those behind its hull of competing phases."]}}